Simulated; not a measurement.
{"formula": "Ba3CrTi2O9", "space_group": "C2/m", "property": "band gap and magnetic moments under pressure", "method": {"name": "r²SCAN+U (U = 1 eV on Cr and 1.4 eV on Ti), from cells of slightly less and more volume with the shape and atoms relaxed, at 0 K", "program": "dft", "known_error": "In our tests of r²SCAN on nine mostly stiff crystals without moments, the gap's dE/d ln V was on average 1.0 eV from the measured one and its dE/dP 7 meV per GPa, though a soft crystal's error per GPa can be many times that, and those tests say nothing of a magnet's slopes."}, "notes": ["The remaining notes are on the crystal's structure and ground state.", "r²SCAN+U can choose the wrong magnetic order, or give one to a crystal that really has none.", "With a U, an order of the d orbitals can distort a crystal far more than it really does."], "caution": "Some of these results are doubtful; see the notes after them.", "values": {"gap_slope_with_pressure_meV_per_GPa": -4.2, "gap_slope_with_log_volume_eV": 0.73, "least_direct_gap_slope_with_log_volume_eV": 0.73, "log_moment_slope_with_log_volume": 0.63, "hydrostatic_bulk_modulus_GPa": 174}, "structure": {"cell": {"a": 9.765, "b": 5.601, "c": 6.883, "beta": 90.5}, "sites": [["Ba", "2a", 0, 0, 0], ["Ba", "4i", 0.3336, 0, 0.6647], ["Cr", "2c", 0, 0, 0.5], ["Ti", "4i", 0.3311, 0, 0.168], ["O", "2b", 0, 0.5, 0], ["O", "4e", 0.25, 0.25, 0], ["O", "4i", 0.1705, 0, 0.3314], ["O", "8j", 0.0802, 0.2438, 0.6626]], "relaxed_in": "r²SCAN+U (U = 1 eV on Cr and 1.4 eV on Ti)", "starting_structure": "a calculated one from the Alexandria database"}, "ground_state": {"method": "r²SCAN+U", "program": "dft", "energy_above_hull_meV_per_atom": 42, "band_gap_eV": 0.45, "magnetic_order": "antiferromagnetic"}, "notes_on_the_results": {"notes": ["With 2% less and more volume (steps of 0.02 in ln V), and the shape and atoms relaxed, in the same magnetic order, the pressure changes by +3.66 and −3.32 GPa, which is a bulk modulus of 174 GPa. Each 1% of volume changes a by 0.34%, b by 0.33% and c by 0.33%, and the angles too.", "The r²SCAN+U gap changes by −15 meV when squeezed and by +14 meV when stretched, so dE/d ln V is 0.73 eV and dE/dP is −4.2 meV per GPa.", "The gap stays direct, so the least direct gap has nearly the same slope.", "The integral of the spin density's size, which is 0.16 μB per atom, changes by −1.23% when squeezed and by +1.29% when stretched, so d ln m/d ln V is 0.63.", "A slope of under 1 eV in the volume is within the method's error, so even its sign is unsure.", "The remaining notes are on the crystal's structure and ground state.", "The crystal's structure is within 0.1 Å of space group P-3m1.", "The crystal's relaxation began in space group P-3m1 with 15 atoms in the primitive cell, and didn't keep that symmetry.", "In our tests on oxides of tetravalent or pentavalent Cr, so narrow a gap in r²SCAN with a U was typically a quarter of HSE06's. So it may be several times too narrow, though the only one that we could set against measurement was too wide."]}, "run_times": {"this_property": ["r²SCAN+U relaxation in a fixed cell, 7 runs (30 atoms, 120 k-points, spin-polarised): from 34 s (1 step) to 78 s (6 steps) on 16 vCPUs (AMD EPYC), summing to 7.0 min.", "r²SCAN+U single point with band energies, 3 runs (30 atoms, 120 k-points, spin-polarised): from 35 s (bands at 41 k-points) to 43 s (bands at 50 k-points) on 16 vCPUs (AMD EPYC), summing to 2.0 min.", "Together these used 2.4 vCPU-hours."]}}